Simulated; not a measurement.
{"formula": "CoBO3", "space_group": "R-3c", "property": "point defect", "of": {"defect": "F on O's site"}, "method": {"name": "r²SCAN supercell at one k-point, searched from several starting structures in PBEsol, corrected for its size, and set against HSE06's band edges", "program": "VASP 6.6.1, with our DFT code for the band edges and the permittivity, and pydefect 0.10.1 for the correction"}, "notes": ["Charges from +1 to −1 were calculated, in a supercell of 110 atoms whose images lie 9.5 Å apart. There, at one mean-value k-point, away from Γ, VASP relaxed ten defect structures with PBEsol, and then, with r²SCAN, the best at each charge that the defect held. A relaxation stops, often at its first step in the second functional, once it is predicted to gain under 4 meV more in the first or 8 meV in the second, and that gain is counted. One that runs out of steps may have up to 50 meV left. The size correction (after Kumagai and Oba) uses a static permittivity of 8.8.", "The remaining notes are on the crystal's structure and ground state.", "The gap in r²SCAN is typically 20 to 30% too narrow, by our tests."], "caution": "Some of these results are doubtful; see the notes after them.", "structure": {"cell": {"a": 4.448, "c": 13.652}, "sites": [["Co", "6b", 0, 0, 0], ["B", "6a", 0, 0, 0.25], ["O", "18e", 0.3086, 0, 0.25]], "relaxed_in": "r²SCAN", "starting_structure": "a calculated one from the Open Quantum Materials Database"}, "values": {"host_band_gap_eV": 3.27, "stable_charges": [1, 0], "transition_levels": [{"charges": "+1/0", "above_valence_band_eV": 1.64, "below_conduction_band_eV": 1.63}], "formation_energy_with_fermi_level_at_valence_band_top_eV": {"+1": -0.22, "0": 1.42}, "formation_energy_with_fermi_level_in_mid_gap_eV": 1.41, "growth_for_these_energies": {"chemical_potentials_from_elements_at_0_K_eV": {"F": -2.32, "O": -0.78}, "in_equilibrium_with": ["the phases into which the crystal would decompose, in its place", "solid B₂O₃ from the Materials Project", "solid Co₂O₃ (structure by analogy)", "solid Co₃O₄ from the Materials Project", "solid BOF from our own calculations"]}, "unpaired_electrons": {"+1": 0, "0": 3}}, "ground_state": {"method": "r²SCAN", "program": "our DFT code", "energy_above_hull_meV_per_atom": 42, "magnetic_order": "none"}, "notes_on_the_results": {"notes": ["Aligned by the mean electrostatic potential, HSE06's valence-band top lies 1.38 eV below r²SCAN's, and its conduction-band bottom 0.75 eV above r²SCAN's, whose gap is 1.14 eV with the supercell's settings. Unless it is said below, a deep level stays put while those edges move, so its depth changes by that edge's shift.", "At a charge of +1, it has 1 B at 1.45 Å and 2 Co at 2.04 Å, where O had 1 B at 1.37 Å and 2 Co at 1.92 Å. At a charge of 0, with three unpaired electrons and 83% of the atoms' spin on one Co, it has 1 B at 1.43 Å and 2 Co at 1.97 to 2.16 Å, where O had 1 B at 1.37 Å and 2 Co at 1.92 Å.", "By these energies the crystal can't form from O₂ at 1000 K and 1 bar (−1.10 eV for O), so, of the growths that its competing phases allow, the one that needs the least of that gas is taken, whether or not it is the best. These energies put the crystal 42 meV per atom above its competing phases of other formulas, so it is taken as level with them, which narrows the chemical potentials' range or fixes them.", "At a charge of −1 the extra electrons spread widely from each of the search's usual starting structures that settled in PBEsol, whose conduction band lies too low. So three distorted starting structures were relaxed again at a k-point where that band lies 0.09 eV higher. None gave a settled structure with those electrons localised in the gap. A DX centre isn't ruled out.", "With the Fermi level at the valence-band top, the formation energy is 6.38 eV at a charge of −1. By these runs that charge is never stable, and in a larger cell the defect may not keep it.", "With the Fermi level less than 0.22 eV above the valence-band top its energy is below zero, so it would form until it had pushed the Fermi level back.", "Each charge's spin was chosen at a k-point that splits degenerate levels, and in PBEsol unless another came close there, so a higher one may be the true one. Only the nearest neighbours are listed, so longer bonds may be left out. The host's Co may turn high-spin beside a defect, which wasn't sought, so lower states may have been missed. HSE06 may make the gap of a non-magnetic compound of Co far too wide, as it does pyrite's by over 1 eV, so levels may lie nearer one edge or both than is given. The edges' error also passes into the formation energies of charged states, and of those with a shallow or localised carrier."], "on_the_method": {"known_error": "Twenty donors' levels were 0.15 eV from measured ones on average, but the seven deeper than 0.1 eV were 0.4 off and the worst 1.4; formation energies were 0.5 eV off for Schottky and Frenkel pairs, nearly all in halides, and a like calculation of neutral oxygen vacancies was 0.8 eV off."}}, "run_times": {"this_property": ["Our DFT code, r²SCAN single point (10 atoms, 100 k-points): 5 s on 4 vCPUs (Intel Xeon).", "Our DFT code, HSE06 single point with band energies (10 atoms, 200 k-points, bands at 2 k-points): 50 s on 16 vCPUs (Intel Xeon).", "Our DFT code, r²SCAN single point with band energies (10 atoms, 245 k-points, bands at 4 k-points): 5 s on 4 vCPUs (Intel Xeon).", "Our DFT code, r²SCAN DFPT Γ-point phonons, permittivity and Born charges with their ground state (10 atoms, 320 k-points, further k-points of its own for the field's response): 26 s on 16 vCPUs (Intel Xeon).", "pydefect, finite-size charge corrections, 9 runs: 2 to 3 s each on 4 vCPUs (AMD EPYC), summing to 21 s.", "Its runs, timed or not, include those on the perfect crystal, and any on an element, but not those behind its hull of competing phases."]}}